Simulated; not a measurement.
{"formula": "PbVO2(SeO3)F", "space_group": "Pbca", "property": "relaxed structure and ground state", "method": {"name": "r²SCANh", "program": "dft", "in_general": "The crystal is relaxed with density functional theory in a plane-wave PAW code, using r²SCANh, a hybrid of r²SCAN with a tenth of exact exchange, with spin. DFT starts from a learned potential's guess (PET-MAD or PET-OMat) where that lies near the starting structure, and from the starting structure too where the guess goes far. A few collinear magnetic orders are tried wherever a moment survives, and the relaxation keeps the starting symmetry unless such an order lowers it. All this is at 0 K, for perfectly ordered crystals, without zero-point energy, spin–orbit coupling, a Hubbard U or long-range dispersion forces. Here r²SCAN relaxes each crystal first and searches its magnetic orders. r²SCANh then relaxes it again on a coarser k-mesh, and its energy is corrected to the usual mesh by the change that r²SCAN shows between the two. That leaves an error of about 2 meV per atom in an insulator, and up to 20 in a metal. Where both functionals give a crystal no moments and a gap of over 0.15 eV, and r²SCAN shows that the coarser mesh displaces its structure, that is corrected in the same way.", "caveats": ["Spin–orbit coupling, which is left out, may narrow this gap. In our tests on 186 insulators with lead, pooled over methods from PBE and r²SCAN to hybrids and G₀W₀, it took 0.3 eV off the gap in the median, and up to 1.4."]}, "values": {"volume_Å3_per_atom": 14.42, "density_g_per_cm3": 5.58, "band_gap_eV": 3.86, "least_direct_gap_eV": 3.86, "magnetic_order": "none"}, "structure": {"cell": {"a": 8.143, "b": 12.964, "c": 9.837}, "sites": [["Pb", "8c", 0.1457, 0.1733, 0.2383], ["V", "8c", 0.0825, 0.5967, 0.9488], ["Se", "8c", 0.1741, 0.5886, 0.5511], ["O", "8c", 0.0463, 0.0154, 0.373], ["O", "8c", 0.1334, 0.6076, 0.3872], ["O", "8c", 0.1389, 0.1509, 0.5663], ["O", "8c", 0.1762, 0.667, 0.839], ["O", "8c", 0.2311, 0.0402, 0.0542], ["F", "8c", 0.098, 0.6999, 0.0997]], "relaxed_in": "r²SCANh", "starting_structure": "a measured one from the Crystallography Open Database", "before_relaxation": {"space_group": "Pbca", "cell": {"a": 8.147, "b": 13.026, "c": 9.812}, "sites": [["Pb", "8c", 0.142, 0.1733, 0.2343], ["V", "8c", 0.0827, 0.5972, 0.9502], ["Se", "8c", 0.1724, 0.5891, 0.55], ["O", "8c", 0.0449, 0.0155, 0.3717], ["O", "8c", 0.1336, 0.6076, 0.3845], ["O", "8c", 0.1411, 0.152, 0.5681], ["O", "8c", 0.1766, 0.6664, 0.8364], ["O", "8c", 0.2279, 0.04, 0.054], ["F", "8c", 0.0977, 0.7014, 0.0997]]}}, "measured": ["Measured at an unlisted temperature: a = 8.147 Å, b = 13.026 Å and c = 9.812 Å (Cao et al., Inorganic Chemistry, 2014; COD 4340647). The relaxed volume is 0.3% smaller. In the measured cell, the relaxed fractional coordinates put every atom within 0.05 Å of its measured place."], "notes_on_the_results": {"notes": ["Relaxed PbVO₂(SeO₃)F: space group Pbca, 72 atoms in the primitive cell, 14.42 Å³ per atom, 5.58 g/cm³", "Neighbours: Pb has 6 O at 2.47 to 2.84 Å and 2 F at 2.52 and 2.57 Å [1 more O at 3.24 Å]. V has 5 O (2 at 1.61 to 1.66, 2 at 1.94 to 1.98 and 1 at 2.30 Å, the nearest two 106° apart) and 1 F at 2.00 Å [VO₅F octahedron, uneven bonds, angles 77 to 106°]. Se has 3 O (1 at 1.66 and 2 at 1.73 Å) [SeO₃ trigonal pyramid]. O1 has 2 V at 1.66 and 2.30 Å (98° apart) and 1 Pb at 2.57 Å. O2 has 1 Se at 1.66 Å and 2 Pb at 2.47 and 2.72 Å. O3 and O5 have 1 Se at 1.73 Å, 1 V at 1.94 to 1.98 Å (Se–O–V 124 to 130°) and 1 Pb at 2.60 to 2.84 Å. O4 has 1 V at 1.61 Å and 1 Pb at 2.71 Å (V–O–Pb 159°). F has 1 V at 2.00 Å and 2 Pb at 2.52 and 2.57 Å. The shortest V–V distance is 3.02 Å and Pb–V 3.73 Å.", "Formation energy: −1.847 eV per atom, from fcc Pb (space group Fm-3m), bcc V (space group Im-3m), trigonal Se (space group P3_121), O₂ molecules and F₂ molecules.", "Magnetism: no moments.", "r²SCAN had relaxed the crystal to 14.48 Å³ per atom.", "Band gap (r²SCANh): 3.86 eV, direct, at Γ. The conduction bands are as low at a point near k = (0, 0, 0.27), to within 0.01 eV. Spin–orbit coupling, which is left out, may narrow this gap. In our tests on 186 insulators with lead, pooled over methods from PBE and r²SCAN to hybrids and G₀W₀, it took 0.3 eV off the gap in the median, and up to 1.4. On this structure r²SCAN's gap is 3.08 eV, and direct. Here k is in the reciprocal axes of the conventional cell."]}, "run_times": {"this_calculation": ["The learned potential PET-OMat, first guess at the structure, which DFT may not use (72 atoms): 13 s on 4 vCPUs (Intel Xeon).", "r²SCAN single point, 2 runs (72 atoms): 27 s (12 k-points, spin-polarised) and 68 s (54 k-points) on 16 vCPUs.", "r²SCAN single point (72 atoms, 4 k-points): 27 s on 4 vCPUs (Intel Xeon).", "r²SCAN relaxation, 2 runs (72 atoms): 45 s (12 k-points, 11 steps) and 51 s (54 k-points, 2 steps) on 16 vCPUs.", "r²SCANh relaxation (72 atoms, 4 k-points, 6 steps): 82 s on 32 vCPUs (AMD EPYC).", "r²SCAN single point with band energies, 2 runs (72 atoms, 12 k-points): 30 s (bands at 11 k-points) and 79 s (bands at 48 k-points) on 16 vCPUs (Intel Xeon).", "r²SCANh single point with band energies (72 atoms, 4 k-points, bands at 1 k-point): 42 s on 32 vCPUs (AMD EPYC).", "Together these used 2.5 vCPU-hours."]}}